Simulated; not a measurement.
{"formula": "Na3Cu2IrO6", "space_group": "C2/m", "property": "magnetic ground state among collinear orders", "method": {"name": "r²SCAN", "program": "dft", "known_error": "On insulators without a U in our tests, it told rightly whether a magnet has a net moment or is an antiferromagnet in 124 of 135, missed measured ordered moments by 0.4 μB on average, and gave an order to 9 of 22 that really have none. Its competing phases and elements may have used any of our builds. Put on one zero, their energies agreed within 0.13 meV per atom in nine of ten, but about one magnetic run in fifty ended in another state."}, "notes": ["The moments are spins alone, and a site's is that within a sphere whose radius is about 0.4 of its atom's shortest bond. That holds only a third to three quarters of a 4d or 5d ion's spin.", "A label such as O1 counts that element's sites, in the structure's order.", "The values with spin–orbit coupling rest on a further run, with no atom moved and the spins started along c. All the others leave it out.", "r²SCAN binds monovalent Cu in oxides too weakly against divalent Cu and the metal, by about 0.1 eV for each Cu atom in our test against measurement. So it makes Cu₂O unstable against CuO and Cu, though the real one is stable.", "The ground state's two gaps alone don't show whether spin–orbit coupling has inverted the bands.", "With spin–orbit coupling a gap in r²SCAN is usually too narrow, unless the bands are inverted, so it needn't be nearer the real one than the gap without.", "The magnetic orders were compared without spin–orbit coupling, which is strong on Ir, and can change which is lowest."], "caution": "Some of these results are doubtful; see the notes after them.", "structure": {"cell": {"a": 5.294, "b": 9.18, "c": 5.465, "beta": 108.82}, "sites": [["Na", "2a", 0, 0, 0], ["Na", "4g", 0, 0.3301, 0], ["Cu", "4h", 0, 0.1665, 0.5], ["Ir", "2d", 0, 0.5, 0.5], ["O", "4i", 0.2394, 0, 0.7006], ["O", "8j", 0.2308, 0.3362, 0.7002]], "relaxed_in": "r²SCAN", "starting_structure": "a calculated one, made by putting other elements into a structure from the Materials Project or the Crystallography Open Database and relaxing it with the learned potential PET-OMat"}, "values": {"magnetic_order": "antiferromagnetic", "kind_of_order_is_decided_in_this_method": true, "net_moment_μB_per_formula_unit": 0.0, "site_moments_μB": {"Cu": [0.83, -0.83], "Ir": [0.49, -0.49], "O1": [0.27, -0.27], "O2": [0.26, -0.26]}, "with_spin_orbit": {"sizes_of_spin_moments_μB": {"Cu": 0.83, "Ir": 0.45, "O": 0.26}}, "without_it_on_the_same_k_points": {"sizes_of_spin_moments_μB": {"Cu": 0.83, "Ir": 0.49, "O": 0.26}}, "list_of_orders": [{"order": "the ground state's order (spins opposed in none of the Cu–Cu pairs at 3.06 Å and all of the Ir–Ir pairs at 5.46 Å)", "energy_meV_per_magnetic_atom": -2.0}, {"order": "parallel spins", "energy_meV_per_magnetic_atom": 0}, {"order": "spins opposed in 1/3 of the Cu–Cu pairs at 3.06 Å (no moment on Ir)", "energy_meV_per_magnetic_atom": 13.2}, {"order": "spins opposed in all of the Cu–Cu pairs at 3.06 Å (no moment on Ir)", "energy_meV_per_magnetic_atom": 34}]}, "ground_state": {"method": "r²SCAN", "program": "dft", "energy_above_hull_meV_per_atom": 33}, "notes_on_the_results": {"notes": ["By their coarse meshes of k-points, the list's energies can be several meV off.", "Spins are parallel out to 5.30 Å, and opposed in all of the Ir–Ir pairs at 5.46 Å and in all of the Cu–Cu pairs at 5.47 Å. The spins form alternating (001) layers, 5.2 Å apart.", "This is the lowest state found from 21 collinear starts. The list's distances and energies, per Cu or Ir atom, are from rougher runs with fewer k-points, on the structure relaxed from parallel spins. With the full k-points, and relaxed only where that promised a gain, this state lies 2.0 meV per Cu or Ir atom below parallel spins. Relaxing this order promised next to no gain, so its structure is the one to which the parallel start relaxed. The list leaves out further states, from +41 up.", "Without a U, the gap in r²SCAN of a compound with moments on an open d shell can be several times too narrow."]}}